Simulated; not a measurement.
{"formula": "Ag2MnSiSe4", "space_group": "I-42m", "property": "relaxed structure and formation energy", "method": {"name": "r²SCAN+rVV10", "program": "dft"}, "notes": ["A learned potential took the relaxation's first steps, and DFT finished it. No distortion of lower symmetry was looked for, except any that an order of spins or orbitals brings, so the crystal may be unstable against one.", "The hull is built from a list of measured and predicted phases of these elements, in the same method. Most of those were relaxed by a learned potential and then loosely by DFT, which in a few left the potential's cell as it was.", "In our tests the cohesive energies of 22 transition metals missed by 0.4 eV per atom on average, and a compound carries its elements' errors in proportion.", "Its gap is called direct or indirect in the zone of the magnetic cell, which is twice as large as the crystal's primitive cell and folds its bands.", "Without a U, the gap in r²SCAN+rVV10 of a compound with moments on an open d shell can be several times too narrow.", "r²SCAN+rVV10 can choose the wrong magnetic order, or give one to a crystal that really has none."], "values": {"formation_energy_eV_per_atom": -0.44, "energy_above_hull_meV_per_atom": 43, "cohesive_energy_eV_per_atom": 3.62, "band_gap_eV": 1.2, "gap_is_direct": false, "least_direct_gap_eV": 1.23, "density_g_per_cm3": 5.22, "volume_Å3_per_atom": 24.44, "magnetic_order": "antiferromagnetic", "kind_of_order_is_decided_in_this_method": true, "net_moment_μB_per_formula_unit": 0.0, "dimensions_of_bonding": 3, "is_polar": false, "nearest_neighbours_Å": {"Si–Se": 2.29, "Mn–Se": 2.55, "Ag–Se": 2.62}, "neighbours": {"Ag": "4 Se at 2.62 Å [AgSe₄ tetrahedron, angles 101 to 114°]", "Mn": "4 Se at 2.55 Å [MnSe₄ tetrahedron, angles 106 to 116°]", "Si": "4 Se at 2.29 Å [SiSe₄ tetrahedron]", "Se": "1 Si at 2.29 Å, 1 Mn at 2.55 Å and 2 Ag at 2.62 Å"}, "lowest_mixture_of_other_formulas": [{"formula": "Ag8SiSe6", "space_group": "Pmn2_1", "share_of_atoms": 0.469, "formation_energy_eV_per_atom": -0.23, "structure_is_from": "Alexandria"}, {"formula": "SiSe2", "space_group": "P2_1/c", "share_of_atoms": 0.281, "formation_energy_eV_per_atom": -0.504, "structure_is_by_analogy": true}, {"formula": "MnSe", "space_group": "P6_3/mmc", "share_of_atoms": 0.25, "formation_energy_eV_per_atom": -0.93, "structure_is_from": "the Materials Project"}], "energy_above_that_mixture_meV_per_atom": 43}, "structure": {"cell": {"a": 5.687, "c": 12.095}, "sites": [["Ag", "4d", 0, 0.5, 0.25], ["Mn", "2a", 0, 0, 0], ["Si", "2b", 0, 0, 0.5], ["Se", "8i", 0.2301, 0.2301, 0.3887]], "relaxed_in": "r²SCAN+rVV10", "before_relaxation": {"source": "a calculated one from the Alexandria database", "space_group": "I-42m", "cell": {"a": 5.753, "c": 12.236}, "sites": [["Ag", "4d", 0, 0.5, 0.25], ["Mn", "2a", 0, 0, 0], ["Si", "2b", 0, 0, 0.5], ["Se", "8i", 0.2317, 0.2317, 0.3895]]}}, "notes_on_the_results": {"notes": ["Through its 4 Se, Ag shares corners with 4 Ag (Ag–Se–Ag 100°), 4 Mn and 4 Si. Through its 4 Se, Mn shares corners with 8 Ag and 4 Si. Through its 4 Se, Si shares corners with 8 Ag and 4 Mn.", "The formation energy is relative to fcc Ag, antiferromagnetic δ-Mn (lower in r²SCAN+rVV10 than its usual form), diamond Si and trigonal Se.", "Another structure of this formula, one from the Materials Project in space group Pmn2_1, lies 17 meV per atom below the crystal. That structure has a formation energy of −0.457 eV per atom and 24.3 Å³ per atom, and is listed with 16 atoms in its primitive cell. On its own mesh of k-points, that structure's gap is 1.4 eV in r²SCAN+rVV10 (a full calculation may find another magnetic order, and a gap that differs by about 1 eV).", "The SiSe₂ in the mixture lies 15 meV per atom below a measured form, which is in space group Ibam (COD 2107125)."], "on_the_method": {"known_error": "On compounds with a large volume per atom in our tests, it missed measured formation enthalpies by 0.06 eV per atom and volumes by 1.7% on average. Its competing phases and elements may have used any of our builds. Put on one zero, their energies agreed within 0.13 meV per atom in nine of ten, but about one magnetic run in fifty ended in another state."}}, "run_times": {"relaxation_and_ground_state": ["The learned potential PET-OMat, first guess at the structure, which DFT may not use (8 atoms): 12 s on 4 vCPUs (AMD EPYC).", "r²SCAN+rVV10 single point, 8 runs (spin-polarised): from 11 s (8 atoms, 4×4×4 k-mesh, light settings) to 30 s (8 atoms, 256 k-points) on 4 vCPUs (AMD EPYC), summing to 2.6 min.", "r²SCAN+rVV10 single point, 2 runs (16 atoms, spin-polarised): 10 s (32 k-points, light settings) and 25 s (128 k-points) on 16 vCPUs (AMD EPYC).", "r²SCAN+rVV10 relaxation (8 atoms, 5×5×5 k-mesh, spin-polarised, 4 steps): 11 s on 16 vCPUs (AMD EPYC).", "r²SCAN+rVV10 single point with band energies, 2 runs (16 atoms, 128 k-points, spin-polarised): 38 s (bands at 27 k-points) and 49 s (bands at 63 k-points) on 16 vCPUs (AMD EPYC).", "Together these used 47 vCPU-minutes."]}}